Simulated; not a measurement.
{"formula": "CoNi", "space_group": "C2", "property": "orbital make-up of the electronic states", "method": {"name": "r²SCAN, with Löwdin's projections of the states", "program": "our DFT code", "known_error": "In our tests on 61 crystals, our DFT code and VASP agreed within 0.05 eV on a centre and 1 point on a share nine times in ten, but another choice of orbitals often changes a share by 10 to 60% of itself, and typically moves a centre by 0.1 eV, or by 0.3 for an early metal's d and 0.7 for a metal's p."}, "notes": ["Our DFT code projects the states on free atoms' orbitals, made orthogonal by Löwdin's method, and our own script averages over energy, so counts and shares are approximate.", "A shell's centre is the mean energy of the middle 80% of its filled states, over all its element's atoms, and its marks are the means around their 10% and 90% points. Its count includes its share of the bonds, so a formally empty shell has one too.", "Energies are from the Fermi level, and states are counted down to −12 eV. A shell may have gaps between its marks, so its centre is a mean and needn't be a level. Weight in a distant band can pull a mark far out, and the centre too.", "Densities of states are of both spins, and are converged to about 5%, except beside narrow peaks and in dips. Those at the Fermi level are averaged over about 0.1 eV, so beside a steep edge they take in its tail.", "The rest of the states lies in shells that aren't named, such as most elements' outer s, or in no orbital, as between the atoms. Most metals' empty p shells aren't projected on, so their neighbours' counts and shares take in part of that weight.", "The remaining notes are on the crystal's structure and ground state.", "r²SCAN puts the magnetic metals Cr, Fe and Co too low in energy beside many of their compounds, so one that has been made can seem unstable, most of all where that element is among its competing phases.", "r²SCAN can give a metal moments that are too large, or that the real one lacks, and can choose the wrong order."], "values": {"filled_shells": {"Co 3d": {"electrons_per_atom": 7.7, "centre_eV": -2.9, "lower_mark_eV": -5.0, "upper_mark_eV": -0.9}, "Ni 3d": {"electrons_per_atom": 8.8, "centre_eV": -2.48, "lower_mark_eV": -4.5, "upper_mark_eV": -1.0}}, "states_at_the_fermi_level_per_eV_per_atom": 0.92, "mean_states_per_eV_per_atom_in_ranges_from_the_fermi_level": {"−1.5 to 0 eV": 1.39, "−0.3 to 0 eV": 0.99, "0 to 0.3 eV": 0.83, "0 to 1.5 eV": 0.97}, "shares_at_the_fermi_level_percent": {"Co 3d": 46, "Ni 3d": 43, "the rest": 11}, "states_at_the_fermi_level_per_eV_per_atom_of_its_element": {"Co 3d": 0.84, "Ni 3d": 0.8}}, "structure": {"cell": {"a": 7.398, "b": 4.285, "c": 4.716, "beta": 121.81}, "sites": [["Co", "2a", 0, 0, 0], ["Co", "4c", 0.1662, 0.6688, 0.4975], ["Ni", "2b", 0, 0.1699, 0.5], ["Ni", "4c", 0.1677, 0.5002, 0.0026]], "relaxed_in": "r²SCAN", "starting_structure": "a calculated one from the Alexandria database"}, "ground_state": {"method": "r²SCAN", "program": "our DFT code", "energy_above_hull_meV_per_atom": 34, "magnetic_order": "ferromagnetic"}, "notes_on_the_results": {"notes": ["Within 1.5 eV of the Fermi level the density of states, per eV and atom and averaged over about 0.1 eV, is highest (3.43) at −1.40 eV. It stays above half of that from −2.12 to −1.18 eV, which reaches beyond those 1.5 eV. Within 1.5 eV of the Fermi level it is lowest (0.35) at the upper end of that range.", "The remaining notes are on the crystal's structure and ground state.", "The crystal lies 34 meV per atom above another structure of this formula, one from our own calculations in space group Pmma."]}, "run_times": {"this_property": ["Our DFT code, r²SCAN single point with density of states (6 atoms, 11×11×11 k-mesh, 21×21×21 k-mesh for the density of states, spin-polarised): 3.2 min on 16 vCPUs (AMD EPYC)."]}}